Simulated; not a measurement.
{"material": "CuPd(110) on BaF₂(111) (fluorite structure)", "family": "metal films on oxides and halides", "design": {"metal": "CuPd(110)", "substrate": "BaF2(111)"}, "interface": "CuPd(110) on BaF₂(111) (fluorite structure)", "metal_structure": "caesium chloride", "model": "A clean film on a clean face, at 0 K. It is strained to a common cell with at least six of its atoms to a layer, and never to a smaller one or a multiple of that, even where the two lattices match, so it usually meets the face at many different sites. The work of adhesion is the work to part them, or twice the metal's surface energy if that is less. The contact angle follows from it by the Young–Dupré equation.", "method": "r²SCAN+rVV10 with PAW at 450 eV, in the DFT code. The learned potential PET-MAD searched for the face's reconstruction and the film's placing, and DFT relaxed the lowest that it found, with the ceramic's lower half held and the film's outer layers rigid. There is no dipole correction. Each material's crystal and surface energy, and an insulator's band edges, were calculated once beforehand, and aren't among this design's timed runs.", "check_against_measurements": {"summary": "The work of adhesion was compared with published wetting, mostly read at second hand (Harding 1970, Ogino 1973, Li 1992, Gladkikh 2015, and others). Nearly all is of liquid drops, whose works were divided by 0.78, the median ratio of the liquids' measured tensions to the calculated surface energies. On 46 pairs, changes were 0.73 J/m² off, against 0.84 for predicting none, but changes of substrate alone were no better than predicting none, and Fe, Co and Ni on silica came out about 1 J/m² too low. So the least change is supported only for a change of metal. A single contact angle, fitted to all pairs, does better, at 0.60. Pairs that reacted in the laboratory were left out, though some are allowed here, such as Ti on MgO. The angle was not scored, and the height and the barrier are unchecked. Three pairs that were found later, on Y₂O₃ and BaTiO₃, were missed by 0.4 to 0.6 J/m², and leave those figures nearly as they are. Only 16 of the listed crystals were compared, so the rest are unchecked, as are films of Sb, Bi and compounds.", "properties": {"work of adhesion": {"bar": "missed, with an error in a change of 0.73 J/m² where at most 0.45 was allowed, and 73% of signs right where 80% were needed", "least_change_taken_as_resolved": "0.8 J/m²"}}, "failed": {"a work of adhesion's change between two substrates": "an error in a change of 0.68 J/m², against a bar of 0.45 and 0.60 for predicting no change"}}, "known_limit": "The work to part is the strained film's, while the metal's surface energy is the unstrained one. The contact angle, the cap on the work of adhesion and any interface energy therefore mix the two, and may be biased where the strain changes the film's area by over 5%, as it does in this cell. The size of that bias wasn't calculated.", "warnings": ["The film is perfectly ordered, and none of its elements is let gather at a face. Its contact angle is only formal."], "work_of_adhesion_J_per_m2": 0.64, "work_to_part_J_per_m2": 0.64, "work_to_part_before_sides_relax_J_per_m2": 0.69, "work_to_part_by_PET_MAD_J_per_m2": 0.4, "given_back_as_sides_relax_J_per_m2": {"film": 0.04, "ceramic": 0.02}, "contact_angle_degrees": 132, "metal_surface_energy_J_per_m2": 1.95, "ceramic_surface_energy_mean_of_both_faces_J_per_m2": 0.43, "first_layer_above_highest_ceramic_atom_angstrom": 2.19, "first_layer_to_nearest_ceramic_atom": {"Cu–F": {"least_angstrom": 2.14, "mean_angstrom": 2.84, "film_atoms": 5, "film_atoms_near_the_least": 2, "near_means_within_angstrom": 0.35}, "Cu–Ba": {"least_angstrom": 3.25, "mean_angstrom": 3.61, "film_atoms": 5, "film_atoms_near_the_least": 3, "near_means_within_angstrom": 0.35}, "Pd–F": {"least_angstrom": 2.34, "mean_angstrom": 2.93, "film_atoms": 5, "film_atoms_near_the_least": 1, "near_means_within_angstrom": 0.35}, "Pd–Ba": {"least_angstrom": 3.23, "mean_angstrom": 3.64, "film_atoms": 5, "film_atoms_near_the_least": 2, "near_means_within_angstrom": 0.35}}, "in_the_top_angstrom_of_a_cell_of_the_bare_face": "1 F and 1 Ba", "area_angstrom2": 65.8, "film_principal_strains": [0.0387, 0.0177], "angle_as_laid_between_film_shortest_in_plane_bond_and_face_shortest_repeat_degrees": 25.3, "k_mesh": [6, 2, 1], "electron_barrier_with_HSE06_edges_eV": 3.74, "ceramic_HSE06_gap_on_its_mesh_eV": 8.87, "barrier_range_over_the_middle_atoms_eV": 0.14, "barrier_definition": "The bulk's HSE06 conduction edge, lined up on the electrostatic potential at the slab's middle atoms, less the slab's r²SCAN+rVV10 Fermi level. The range is the span of those atoms' line-ups. That span is between single sites of a thin, relaxed slab, and isn't the mean's error. In 173 test designs the innermost atoms alone moved the mean by at most about 0.25 eV.", "bulk_HSE06_and_r2SCAN_edges_seconds_on_16_CPUs": 5, "crystals": ["CuPd is indexed in Pm-3m, with a = 2.966 Å, as DFT relaxed it. It started from the Crystallography Open Database's entry 9008813, which PET-MAD relaxed first."], "structure_relaxed_by_PET_MAD": {"cell_angstrom": [[4.357, 0.0, 0.0], [0.0, 15.093, 0.0], [0.0, 0.0, 28.383]], "elements": ["F", "F", "F", "F", "Ba", "Ba", "Ba", "Ba", "F", "F", "F", "F", "F", "F", "F", "F", "Ba", "Ba", "Ba", "Ba", "F", "F", "F", "F", "F", "F", "F", "F", "Ba", "Ba", "Ba", "Ba", "F", "F", "F", "F", "Pd", "Pd", "Pd", "Pd", "Pd", "Cu", "Cu", "Cu", "Cu", "Cu", "Pd", "Pd", "Pd", "Pd", "Pd", "Cu", "Cu", "Cu", "Cu", "Cu", "Pd", "Pd", "Pd", "Pd", "Pd", "Cu", "Cu", "Cu", "Cu", "Cu", "Pd", "Pd", "Pd", "Pd", "Pd", "Cu", "Cu", "Cu", "Cu", "Cu"], "positions_angstrom": [[0.006, 10.062, 5.5], [2.184, 13.835, 5.5], [0.006, 2.515, 5.5], [2.184, 6.288, 5.5], [2.18, 8.804, 6.322], [0.002, 12.577, 6.322], [2.18, 1.257, 6.322], [0.002, 5.03, 6.322], [0.006, 7.547, 7.232], [2.184, 11.32, 7.232], [0.006, 0.0, 7.232], [2.184, 3.774, 7.232], [2.18, 8.805, 8.972], [0.002, 12.578, 8.972], [2.18, 1.259, 8.972], [0.002, 5.032, 8.972], [0.0, 7.546, 9.886], [2.178, 11.319, 9.886], [0.0, 0.0, 9.886], [2.178, 3.773, 9.886], [0.003, 10.06, 10.85], [2.181, 13.832, 10.827], [0.003, 2.511, 10.811], [2.181, 6.299, 10.853], [0.001, 7.503, 12.641], [2.18, 11.351, 12.612], [0.001, 15.061, 12.566], [2.182, 3.793, 12.582], [0.001, 10.068, 13.475], [2.177, 13.86, 13.476], [0.002, 2.473, 13.43], [2.178, 6.264, 13.524], [2.181, 8.819, 14.255], [-0.001, 12.674, 14.5], [2.183, 1.281, 14.285], [-0.0, 4.88, 14.513], [6.522, 14.84, 16.703], [6.521, 17.832, 16.654], [6.522, 20.922, 16.753], [6.52, 23.894, 16.607], [6.522, 26.857, 16.697], [4.344, 16.329, 16.699], [4.344, 19.405, 16.517], [4.342, 22.426, 16.678], [4.343, 25.353, 16.75], [4.345, 28.394, 16.516], [4.342, 14.784, 18.688], [4.343, 17.902, 18.673], [4.342, 20.854, 18.701], [4.343, 23.875, 18.763], [4.342, 26.935, 18.705], [6.519, 16.358, 18.728], [6.521, 19.334, 18.707], [6.52, 22.43, 18.726], [6.52, 25.364, 18.714], [6.52, 28.409, 18.711], [6.527, 14.832, 20.786], [6.527, 17.851, 20.786], [6.527, 20.869, 20.786], [6.527, 23.888, 20.786], [6.527, 26.906, 20.786], [4.349, 16.341, 20.786], [4.349, 19.36, 20.786], [4.349, 22.378, 20.786], [4.349, 25.397, 20.786], [4.349, 28.415, 20.786], [4.349, 14.832, 22.883], [4.349, 17.851, 22.883], [4.349, 20.869, 22.883], [4.349, 23.888, 22.883], [4.349, 26.906, 22.883], [6.527, 16.341, 22.883], [6.527, 19.36, 22.883], [6.527, 22.378, 22.883], [6.527, 25.397, 22.883], [6.527, 28.415, 22.883]]}, "structure_relaxed_by_DFT": {"cell_angstrom": [[4.357, 0.0, 0.0], [0.0, 15.093, 0.0], [0.0, 0.0, 28.383]], "elements": ["F", "F", "F", "F", "Ba", "Ba", "Ba", "Ba", "F", "F", "F", "F", "F", "F", "F", "F", "Ba", "Ba", "Ba", "Ba", "F", "F", "F", "F", "F", "F", "F", "F", "Ba", "Ba", "Ba", "Ba", "F", "F", "F", "F", "Pd", "Pd", "Pd", "Pd", "Pd", "Cu", "Cu", "Cu", "Cu", "Cu", "Pd", "Pd", "Pd", "Pd", "Pd", "Cu", "Cu", "Cu", "Cu", "Cu", "Pd", "Pd", "Pd", "Pd", "Pd", "Cu", "Cu", "Cu", "Cu", "Cu", "Pd", "Pd", "Pd", "Pd", "Pd", "Cu", "Cu", "Cu", "Cu", "Cu"], "positions_angstrom": [[0.006, 10.062, 5.5], [2.184, 13.835, 5.5], [0.006, 2.515, 5.5], [2.184, 6.288, 5.5], [2.18, 8.804, 6.322], [0.002, 12.577, 6.322], [2.18, 1.257, 6.322], [0.002, 5.03, 6.322], [0.006, 7.547, 7.232], [2.184, 11.32, 7.232], [0.006, 0.0, 7.232], [2.184, 3.774, 7.232], [2.18, 8.805, 8.972], [0.002, 12.578, 8.972], [2.18, 1.259, 8.972], [0.002, 5.032, 8.972], [0.0, 7.546, 9.886], [2.178, 11.319, 9.886], [0.0, 0.0, 9.886], [2.178, 3.773, 9.886], [-0.0, 10.062, 10.822], [2.178, 13.83, 10.796], [-0.0, 2.513, 10.783], [2.178, 6.298, 10.818], [-0.002, 7.512, 12.597], [2.176, 11.352, 12.571], [-0.002, 15.062, 12.53], [2.176, 3.806, 12.537], [-0.002, 10.085, 13.465], [2.176, 13.866, 13.455], [-0.002, 2.485, 13.417], [2.176, 6.268, 13.493], [2.175, 8.815, 14.184], [-0.003, 12.674, 14.403], [2.176, 1.285, 14.157], [-0.003, 4.913, 14.417], [6.527, 14.841, 16.648], [6.527, 17.83, 16.602], [6.527, 20.912, 16.695], [6.528, 23.891, 16.527], [6.527, 26.857, 16.651], [4.348, 16.321, 16.661], [4.349, 19.417, 16.478], [4.349, 22.402, 16.647], [4.349, 25.373, 16.709], [4.349, 28.376, 16.478], [4.348, 14.779, 18.622], [4.348, 17.898, 18.606], [4.348, 20.846, 18.639], [4.347, 23.873, 18.686], [4.348, 26.938, 18.646], [6.526, 16.354, 18.66], [6.526, 19.329, 18.642], [6.526, 22.435, 18.647], [6.526, 25.35, 18.641], [6.526, 28.412, 18.643], [6.525, 14.83, 20.688], [6.525, 17.848, 20.688], [6.525, 20.867, 20.688], [6.525, 23.886, 20.688], [6.525, 26.904, 20.688], [4.346, 16.339, 20.688], [4.346, 19.358, 20.688], [4.346, 22.376, 20.688], [4.346, 25.395, 20.688], [4.346, 28.413, 20.688], [4.346, 14.83, 22.786], [4.346, 17.848, 22.786], [4.346, 20.867, 22.786], [4.346, 23.886, 22.786], [4.346, 26.904, 22.786], [6.525, 16.339, 22.786], [6.525, 19.358, 22.786], [6.525, 22.376, 22.786], [6.525, 25.395, 22.786], [6.525, 28.413, 22.786]]}, "run_times": ["search of a film's placings with PET-MAD (76 atoms): 52 s on 16 vCPUs (AMD EPYC).", "r²SCAN+rVV10 relaxation of a slab, 5 runs (36 to 76 atoms): 36 to 753 s each on 16 vCPUs (AMD EPYC, Intel Xeon).", "r²SCAN+rVV10 levels of a slab (76 atoms): 66 s on 16 vCPUs (Intel Xeon)."]}